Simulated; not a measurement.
{"formula": "La5V3O7S6", "space_group": "Pmmn", "property": "relaxed structure and formation energy", "method": {"name": "r²SCAN", "program": "dft", "known_error": "On oxides and halides in our tests, it missed measured formation enthalpies by 0.07 eV per atom and volumes by 1% on average. Its competing phases and elements may have used any of our builds. Put on one zero, their energies agreed within 0.13 meV per atom in nine of ten, but about one magnetic run in fifty ended in another state."}, "notes": ["The hull is built from a list of measured and predicted phases of these elements, in the same method. Most of those were relaxed by a learned potential and then loosely by DFT, which in a few left the potential's cell as it was.", "In our tests the cohesive energies of 22 transition metals missed by 0.4 eV per atom on average, and a compound carries its elements' errors in proportion.", "The states at the Fermi level are averaged over about 0.1 eV.", "A label such as La1 counts that element's sites, in the structure's order.", "Without a U, r²SCAN can turn an insulating oxide or halide with moments into a metal.", "r²SCAN can give a metal moments that are too large, or that the real one lacks, and can choose the wrong order."], "caution": "Some of these results are doubtful; see the notes after them.", "values": {"formation_energy_eV_per_atom": -2.798, "energy_above_hull_meV_per_atom": 0, "cohesive_energy_eV_per_atom": 6.19, "band_gap_eV": 0.0, "states_at_fermi_level_per_eV_per_atom": 0.31, "unenhanced_sommerfeld_coefficient_mJ_per_K2_per_mol_of_atoms": 0.73, "density_g_per_cm3": 5.45, "volume_Å3_per_atom": 16.71, "magnetic_order": "ferromagnetic", "kind_of_order_is_decided_in_this_method": false, "net_moment_μB_per_formula_unit": 4.0, "dimensions_of_bonding": 3, "is_polar": false, "nearest_neighbours_Å": {"V–O": 1.8, "La–O": 2.35, "V–S": 2.43}, "neighbours": {"La1": "4 O (2 at 2.35 and 2 at 2.53 Å) and 5 S (4 at 3.14 and 1 at 3.17 Å) [1 more S at 3.83 Å]", "La2": "5 O (2 at 2.43, 1 at 2.53 and 2 at 2.56 Å) and 4 S (1 at 2.97, 1 at 3.01 and 2 at 3.15 Å) [2 more S at 3.94 to 4.05 Å]", "La3": "4 O (2 at 2.39, 1 at 2.45 and 1 at 2.69 Å) and 5 S (2 at 3.05, 2 at 3.15 and 1 at 3.22 Å) [1 more S at 3.92 Å]", "V1 and V2": "2 O at 1.80 to 1.89 Å (165 to 173° apart) and 4 S at 2.43 to 2.59 Å [VO₂S₄ octahedron, uneven bonds, angles 81 to 103°]", "O1": "4 La (2 at 2.35 and 2 at 2.45 Å)", "O2, O3 and O4": "1 V at 1.80 to 1.89 Å and 3 La at 2.39 to 2.69 Å", "S1": "2 V at 2.43 Å (103° apart) and 3 La (2 at 2.97 and 1 at 3.17 Å)", "S2, S3 and S4": "2 V at 2.49 to 2.59 Å (95 to 100° apart) and 4 La at 3.01 to 3.22 Å"}, "shortest_distances_of_other_pairs_Å": {"La–V": 3.48, "La–La": 3.81, "V–V": 3.81}, "lowest_mixture_of_other_formulas": [{"formula": "La2OS2", "space_group": "P2_1/c", "share_of_atoms": 0.442, "formation_energy_eV_per_atom": -2.997, "structure_is_from": "the Materials Project"}, {"formula": "LaVO4", "space_group": "I4_1/amd", "share_of_atoms": 0.367, "formation_energy_eV_per_atom": -3.287, "structure_is_from": "the Materials Project"}, {"formula": "V3S4", "space_group": "C2/m", "share_of_atoms": 0.191, "formation_energy_eV_per_atom": -1.304, "structure_is_from": "the Materials Project"}], "energy_above_that_mixture_meV_per_atom": -17}, "structure": {"origin_choice": 2, "cell": {"a": 3.808, "b": 17.972, "c": 10.257}, "sites": [["La", "2a", 0.25, 0.25, 0.2316], ["La", "4e", 0.25, 0.0866, 0.5865], ["La", "4e", 0.25, 0.6344, 0.0287], ["V", "2b", 0.25, 0.75, 0.3127], ["V", "4e", 0.25, 0.0565, 0.2488], ["O", "2b", 0.25, 0.75, 0.902], ["O", "4e", 0.25, 0.1269, 0.1114], ["O", "4e", 0.25, 0.5028, 0.3957], ["O", "4e", 0.25, 0.6506, 0.2892], ["S", "2a", 0.25, 0.25, 0.5403], ["S", "2a", 0.25, 0.25, 0.8581], ["S", "4e", 0.25, 0.013, 0.8505], ["S", "4e", 0.25, 0.6299, 0.6464]], "relaxed_in": "r²SCAN", "before_relaxation": {"source": "a calculated one from the Open Quantum Materials Database", "space_group": "Pmmn", "origin_choice": 2, "cell": {"a": 3.807, "b": 17.998, "c": 10.231}, "sites": [["La", "2a", 0.25, 0.25, 0.2301], ["La", "4e", 0.25, 0.0866, 0.5863], ["La", "4e", 0.25, 0.6342, 0.0301], ["V", "2b", 0.25, 0.75, 0.311], ["V", "4e", 0.25, 0.0571, 0.2484], ["O", "2b", 0.25, 0.75, 0.9032], ["O", "4e", 0.25, 0.1282, 0.1078], ["O", "4e", 0.25, 0.5036, 0.398], ["O", "4e", 0.25, 0.6486, 0.2897], ["S", "2a", 0.25, 0.25, 0.5387], ["S", "2a", 0.25, 0.25, 0.8575], ["S", "4e", 0.25, 0.013, 0.8521], ["S", "4e", 0.25, 0.6312, 0.6461]]}}, "notes_on_the_results": {"notes": ["A learned potential took the relaxation's first steps, and DFT finished it. Its relaxation looked for no distortion of lower symmetry, except any that an order of spins or orbitals brings. A separate calculation of its harmonic phonons, in the same method, gave an imaginary mode. That may mean that the crystal would distort at 0 K, but in a metal or a magnet it can also be only an error of that calculation. These values are for the structure as given.", "Through its 4 O and 5 S, La1 shares faces with 4 La and 2 V, edges with 4 La, and corners with 4 La and 6 V. Through its 5 O and 4 S, La2 shares faces with 3 La and 1 V, edges with 4 La and 4 V, and corners with 4 La and 2 V. Through its 4 O and 5 S, La3 shares faces with 3 La and 1 V, edges with 6 La and 3 V, and corners with 3 La and 4 V. Through its 2 O and 4 S, V1 shares faces with 2 La, edges with 4 La and 2 V, and corners with 6 La. Through its 2 O and 4 S, V2 shares faces with 2 La, edges with 5 La and 2 V, and corners with 6 La.", "The formation energy is relative to double hcp La, bcc V, O₂ molecules and orthorhombic S₈.", "The LaVO₄ in the mixture lies 10 meV per atom below a measured form, which is in space group P2_1/c (COD 2300278).", "No other structure of this formula was found to lie lower.", "The magnetic order is undecided, since the lowest states are too close to rank with confidence.", "Its Fermi level lies about 0.2 eV above a gap of about 0.8 eV, with 2 electrons between them for every 42 atoms."]}, "run_times": {"relaxation_and_ground_state": ["The learned potential PET-OMat, first guess at the structure, which DFT may not use (42 atoms): 9 s on 4 vCPUs (AMD EPYC).", "r²SCAN single point, 27 runs: from 19 s (42 atoms, 16 k-points, spin-polarised) to 2.2 min (42 atoms, 144 k-points, spin-polarised) on 16 vCPUs (AMD EPYC), summing to 30 min.", "r²SCAN relaxation (42 atoms, 72 k-points, spin-polarised, 7 steps): 1.7 min on 16 vCPUs (AMD EPYC).", "r²SCAN single point with band energies, 2 runs (42 atoms, 144 k-points, spin-polarised): 66 s (bands at 4 k-points) and 2.8 min (bands at 97 k-points) on 16 vCPUs (AMD EPYC).", "Together these used 9.5 vCPU-hours."]}}